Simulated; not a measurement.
{"formula": "Mg2SnGeP4", "space_group": "I-4", "property": "point defect", "of": {"defect": "Mg on Sn's site"}, "method": {"name": "r²SCAN supercell at one k-point, searched from several starting structures in PBEsol, corrected for its size, and set against HSE06's band edges", "program": "VASP 6.6.1, with our DFT code for the band edges and the permittivity, and pydefect 0.10.1 for the correction", "known_error": "This sort of defect wasn't checked systematically, but donors' levels deeper than 0.1 eV were 0.4 eV from measured ones on average, and anion vacancies' 0.6 eV, and localised holes were up to 0.8 eV too deep; formation energies were 0.5 eV off for Schottky and Frenkel pairs, nearly all in halides, and a like calculation of neutral oxygen vacancies was 0.8 eV off."}, "notes": ["Charges from +2 to −2 were calculated, in a supercell of 48 atoms whose images lie 10.8 Å apart. There, at one mean-value k-point, away from Γ, VASP relaxed 20 defect structures with PBEsol, and then, with r²SCAN, the best at each charge that the defect held. A relaxation stops, often at its first step in the second functional, once it is predicted to gain under 4 meV more in the first or 8 meV in the second, and that gain is counted. One that runs out of steps may have up to 50 meV left. The size correction (after Kumagai and Oba) uses a static permittivity of 10.5 to 11.1 by axis.", "This Mg has no valence electron left to give once the defect's charge is −2, so at +2 the further holes are on the host's atoms. Only the nearest neighbours are listed, so longer bonds may be left out.", "The remaining notes are on the crystal's structure and ground state.", "The gap in r²SCAN is typically 20 to 30% too narrow, by our tests."], "caution": "Some of these results are doubtful; see the notes after them.", "structure": {"cell": {"a": 5.827, "c": 11.085}, "sites": [["Mg", "2a", 0, 0, 0], ["Mg", "2c", 0, 0.5, 0.25], ["Sn", "2b", 0, 0, 0.5], ["Ge", "2d", 0, 0.5, 0.75], ["P", "8g", 0.2329, 0.2652, 0.6309]], "relaxed_in": "r²SCAN", "starting_structure": "a calculated one from the Open Quantum Materials Database"}, "values": {"host_band_gap_eV": 2.27, "stable_charges": null, "transition_levels": [{"charges": "0/-1", "above_valence_band_eV": null, "below_conduction_band_eV": null}, {"charges": "-1/-2", "above_valence_band_eV": 0.74, "below_conduction_band_eV": 1.54}], "formation_energy_with_fermi_level_at_valence_band_top_eV": {"0": null, "-1": 3.05, "-2": 3.79}, "formation_energy_with_fermi_level_in_mid_gap_eV": 1.52, "growth_for_these_energies": {"favours_the_defect": "most", "chemical_potentials_from_elements_at_0_K_eV": {"Mg": -1.25, "Sn": -0.04}, "in_equilibrium_with": ["the phases into which the crystal would decompose, in its place", "solid Mg₃P₂ from the Materials Project", "solid MgP₄ from the Materials Project", "solid MgSnP₂ from the Materials Project"]}, "unpaired_electrons": {"-1": 1, "-2": 0}}, "ground_state": {"method": "r²SCAN", "program": "our DFT code", "energy_above_hull_meV_per_atom": 7, "magnetic_order": "none"}, "notes_on_the_results": {"notes": ["Aligned by the mean electrostatic potential, HSE06's valence-band top lies 0.28 eV below r²SCAN's, and its conduction-band bottom 0.11 eV above r²SCAN's, whose gap is 1.89 eV with the supercell's settings. These values leave out spin–orbit coupling, which hardly changes the ground state's gap. Unless it is said below, a deep level stays put while those edges move, so its depth changes by that edge's shift.", "The level (0/−1) isn't given: a further hole may well be held like the one before it, but this method can't show how deeply. At the level (−1/−2) the hole is localised on a single P (one with 1 Ge and 3 Mg neighbours), though it is at the point of spreading. Its energy is taken from the orbital that it empties, in the distorted cell with that orbital filled, since r²SCAN would spread it out, and moves with the valence-band top from r²SCAN to HSE06. In our tests holes that spread this far over their neighbours came out 0.2 to 0.3 eV too deep in a cell of the usual size.", "At a charge of −2, it has 4 P at 2.50 Å, where Sn had 4 P at 2.52 Å. At a charge of +2, it has 4 P at 2.42 to 2.81 Å, where Sn had 4 P at 2.52 Å, and lies 0.4 Å off the site, and one P atom has moved 2.2 Å off its site, and two P have formed a bond of 2.17 Å. At a charge of −1 the defect has the localised hole. 39% of its orbital is on one P, with 16% in all on two more P nearby. The first P's bond to Ge, of 2.28 Å, lengthens by 0.02 Å, and its 3 bonds to Mg, of 2.48 to 2.51 Å, lengthen by between 0.04 and 0.19 Å.", "These energies put the crystal 7 meV per atom above its competing phases of other formulas, which is within the functional's error, so it is taken as level with them, which narrows the chemical potentials' range or fixes them.", "The following capture's numbers are only for information, and aren't settled, since the carrier is loosely trapped, and in GaN such a one's emission came out 0.8 eV too low. At a charge of −1 the defect can capture an electron from the conduction-band bottom, which frees 1.53 eV. The atoms then move, by 1.7 amu^½ Å in mass-weighted distance, and give 0.26 eV to phonons, so the emission peaks at 1.28 eV. Of that relaxation, 0.06 eV is the correction for the cell's size, mostly for the ions' polarisation beyond it. The motion and its forces are only those within the cell. By the forces that set off that motion, the phonons' mean energy is 32 meV, and so the Huang–Rhys factor is 8.0. That makes the band 0.22 eV wide at half its height in the cold, and 0.29 eV at 300 K. The two states' parabolas cross 1.6 eV up, which is the classical barrier to capture without light. Any error in HSE06's gap passes into these energies.", "These further numbers aren't settled. States at a charge of +1 and 0 aren't counted, since this method can't put a further, loosely held hole on the same footing as the trapped first one. If they are counted, then by r²SCAN's own states, at +2, +1, 0, −1 and −2, without the trapped one, the metastable (0/−1) lies 0.16 eV above the valence-band top, and (+1/−1) lies 0.31 eV above the valence-band top. A carrier in a wide orbital is counted from its band edge there, and moves with it from r²SCAN to HSE06. The energy of so spread a hole depends on the cell. At its one k-point, the perfect crystal's highest filled level lies 0.23 eV below the valence-band top.", "The charge +1 came out stable among r²SCAN's own states, so the level that skips it may be false. Whether a charge more positive than 0 is stable isn't known, since that turns on an energy that this method can't give.", "These numbers aren't settled, and are only for information. The charges that came out stable are +2, −1 and −2. With the Fermi level at the valence-band top, the formation energy came out at 2.72 eV at a charge of +2 and 2.99 eV or less at 0. A bound isn't a run's energy, but that of the next charge with a weakly bound carrier added. Counted from the valence-band top, the runs put the level (+2/−1) at 0.11 eV.", "With the Fermi level less than 0.38 eV below the conduction-band bottom its energy is below zero, so it would form until it had pushed the Fermi level back."]}, "run_times": {"this_property": ["Our DFT code, r²SCAN single point (8 atoms, 4×4×4 k-mesh): 5 s on 4 vCPUs (Intel Xeon 6975P-C).", "Our DFT code, HSE06 single point with band energies (8 atoms, 4×4×4 k-mesh, bands at 2 k-points): 51 s on 16 vCPUs (AMD EPYC).", "Our DFT code, r²SCAN single point with band energies (8 atoms, 5×5×5 k-mesh, bands at 4 k-points): 8 s on 4 vCPUs (AMD EPYC).", "Our DFT code, r²SCAN DFPT Γ-point phonons, permittivity and Born charges with their ground state (8 atoms, 75 k-points, 7×7×7 k-mesh for the density and further k-points of its own for the field's response): 69 s on 4 vCPUs (AMD EPYC 9R45).", "pydefect, finite-size charge corrections, 21 runs: 2 to 4 s each on 4 vCPUs, summing to 57 s.", "Its runs, timed or not, include those on the perfect crystal, and any on an element, but not those behind its hull of competing phases."]}}